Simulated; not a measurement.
{"formula": "CaGe3", "space_group": "I4/mmm", "property": "phonon spectrum", "method": {"name": "harmonic phonons by finite displacements in r²SCAN", "program": "The DFT code for the forces and phonopy 4.13 for the interpolation, with our own scripts for the force constants and sums", "known_error": "In our tests on crystals that r²SCAN makes metals without moments, the entropy at 298 K was typically 2% from the measured one and at worst 13% too low (13 crystals), the highest optical frequency at Γ, without any longitudinal shift, typically 4% and at worst 14% (14), and the zone's boundary wasn't tested."}, "notes": ["The force constants are from frozen waves at 4 distinct wavevectors, on a superlattice that is at least 15 Å across.", "The electrons are smeared by 0.15 eV, which weakens any anomaly that comes from the Fermi surface.", "The sums over the modes are given whether or not the crystal survives to each temperature, and leave out anharmonicity, thermal expansion and the electrons' part.", "The k-points can move a metal's low modes far: in our tests a denser mesh raised one by half in one metal, and made a large imaginary one real in another.", "An instability that the Fermi surface causes between the calculated wavevectors could be missed, as could a weak one to a uniform strain.", "The Debye temperature is that of a Debye spectrum with the same mean frequency, and can lie far from the usual one, which rests on the sound waves.", "The dispersion's lines are in the reciprocal axes of the conventional cell, and run from Γ up to the wave that doubles the primitive cell. A point with * is interpolated, which is least sure for the lowest branches, and can make a real mode imaginary.", "Wavevectors q are in the reciprocal axes of the conventional cell."], "caution": "The crystal's structure or ground state is in some doubt; see the notes after the results.", "structure": {"cell": {"a": 7.673, "c": 11.296}, "sites": [["Ca", "4d", 0, 0.5, 0.25], ["Ca", "4e", 0, 0, 0.1671], ["Ge", "8i", 0.3337, 0, 0], ["Ge", "16m", 0.1822, 0.1822, 0.3862]], "relaxed_in": "r²SCAN", "starting_structure": "a calculated one from the Materials Project"}, "values": {"has_imaginary_modes": false, "highest_frequency_cm-1": 226, "optical_frequencies_at_gamma_cm-1": [45, 56, 58, 74, 74, 84, 84, 86, 86, 87, 103, 106, 109, 109, 115, 115, 116, 117, 119, 120, 125, 126, 126, 134, 134, 138, 139, 139, 142, 142, 149, 156, 166, 182, 182, 184, 185, 185, 193, 204, 207, 207, 208, 218, 224], "frequencies_at_zone_boundary_cm-1": {"q = (0, 0, 1)": [47, 47, 50, 58, 58, 61, 69, 69, 78, 79, 79, 82, 87, 96, 96, 100, 105, 105, 117, 117, 117, 121, 121, 121, 122, 132, 135, 135, 147, 147, 148, 151, 152, 152, 159, 159, 166, 172, 175, 187, 187, 198, 204, 204, 211, 214, 221, 226], "q = (1/2, 0, 1/2)": [49, 53, 56, 64, 65, 69, 72, 75, 77, 85, 87, 88, 94, 97, 103, 106, 108, 109, 112, 113, 117, 119, 122, 126, 128, 132, 133, 134, 138, 138, 140, 142, 148, 150, 162, 172, 178, 180, 181, 181, 191, 192, 198, 202, 203, 209, 221, 224], "q = (1/2, 1/2, 0)": [49, 59, 60, 64, 65, 73, 75, 79, 80, 84, 85, 89, 95, 101, 104, 106, 111, 112, 113, 115, 116, 116, 117, 124, 132, 132, 133, 139, 139, 142, 143, 145, 154, 154, 158, 170, 173, 179, 181, 185, 186, 186, 194, 200, 202, 211, 218, 225]}, "dispersion_cm-1": {"(ζ, 0, 0)": {"ζ = 0": [0, 0, 0, 45, 56, 58, 74, 74, 84, 84, 86, 86, 87, 103, 106, 109, 109, 115, 115, 116, 117, 119, 120, 125, 126, 126, 134, 134, 138, 139, 139, 142, 142, 149, 156, 166, 182, 182, 184, 185, 185, 193, 205, 207, 207, 208, 218, 224], "ζ = 1/2*": [46, 51, 55, 64, 64, 64, 69, 79, 82, 83, 91, 92, 92, 98, 98, 102, 102, 107, 110, 114, 121, 123, 125, 127, 132, 132, 132, 133, 134, 141, 141, 147, 150, 152, 162, 170, 173, 174, 180, 184, 187, 190, 198, 200, 211, 211, 219, 225], "ζ = 1": [47, 47, 50, 58, 58, 61, 69, 69, 78, 79, 79, 82, 87, 96, 96, 100, 105, 105, 117, 117, 117, 121, 121, 121, 122, 132, 135, 135, 147, 147, 148, 151, 152, 152, 159, 159, 166, 172, 175, 187, 187, 198, 204, 204, 211, 214, 221, 226]}, "(ζ, ζ, 0)": {"ζ = 0": [0, 0, 0, 45, 56, 58, 74, 74, 84, 84, 86, 86, 87, 103, 106, 109, 109, 115, 115, 116, 117, 119, 120, 125, 126, 126, 134, 134, 138, 139, 139, 142, 142, 149, 156, 166, 182, 182, 184, 185, 185, 193, 205, 207, 207, 208, 218, 224], "ζ = 1/4*": [37, 43, 53, 60, 62, 67, 68, 76, 79, 84, 91, 91, 92, 96, 97, 106, 108, 110, 112, 112, 118, 123, 130, 131, 131, 134, 135, 136, 138, 139, 140, 143, 145, 146, 156, 173, 174, 178, 181, 185, 189, 192, 198, 201, 203, 213, 218, 225], "ζ = 1/2": [49, 59, 60, 64, 65, 73, 75, 79, 80, 84, 85, 89, 95, 101, 104, 106, 111, 112, 113, 115, 116, 116, 117, 124, 132, 132, 133, 139, 139, 142, 143, 145, 154, 154, 158, 170, 173, 179, 181, 185, 186, 186, 194, 200, 202, 211, 218, 225]}, "(0, 0, ζ)": {"ζ = 0": [0, 0, 0, 45, 56, 58, 74, 74, 84, 84, 86, 86, 87, 103, 106, 109, 109, 115, 115, 116, 117, 119, 120, 125, 126, 126, 134, 134, 138, 139, 139, 142, 142, 149, 156, 166, 182, 182, 184, 185, 185, 193, 205, 207, 207, 208, 218, 224], "ζ = 1/2*": [32, 32, 49, 56, 61, 68, 68, 76, 76, 80, 80, 83, 86, 93, 101, 103, 103, 116, 116, 116, 116, 117, 119, 119, 124, 126, 132, 132, 142, 142, 146, 150, 151, 151, 156, 170, 170, 175, 185, 185, 192, 194, 201, 207, 207, 210, 222, 224], "ζ = 1": [47, 47, 50, 58, 58, 61, 69, 69, 78, 79, 79, 82, 87, 96, 96, 100, 105, 105, 117, 117, 117, 121, 121, 121, 122, 132, 135, 135, 147, 147, 148, 151, 152, 152, 159, 159, 166, 172, 175, 187, 187, 198, 204, 204, 211, 214, 221, 226]}}, "density_of_states": {"bin_width_cm-1": 20, "percent_of_modes": [0, 1, 6, 13, 11, 15, 16, 11, 7, 11, 6, 3]}, "mean_frequency_cm-1": 130, "mean_frequency_by_element_cm-1": {"Ca": 155, "Ge": 121}, "debye_temperature_of_the_mean_frequency_K": 249, "widest_gap_cm-1": 0, "zero_point_energy_meV_per_atom": 24.1, "vibrational_free_energy_meV_per_atom": {"50 K": 23, "100 K": 18, "200 K": -5, "298 K": -41, "600 K": -193, "1000 K": -454}, "vibrational_entropy_J_per_K_mol_atoms": {"50 K": 4.9, "100 K": 14.9, "200 K": 29.6, "298 K": 39.0, "600 K": 56.1, "1000 K": 68.8}, "isochoric_heat_capacity_J_per_K_mol_atoms": {"50 K": 9.9, "100 K": 18.6, "200 K": 23.0, "298 K": 24.0, "600 K": 24.7, "1000 K": 24.9}, "isochoric_specific_heat_at_298_K_J_per_g_K": 0.373, "mean_on_site_force_constant_N_per_m": {"Ca": 61, "Ge": 73}, "rms_displacement_along_one_axis_at_298_K_Å": {"Ca": 0.107, "Ge": 0.109}, "rms_displacement_along_one_axis_at_0_K_Å": {"Ca": 0.055, "Ge": 0.048}, "rms_displacement_by_axis_at_298_K_Å": {"Ca": {"c": 0.095, "perpendicular to c": 0.113}, "Ge": {"c": 0.103, "perpendicular to c": 0.111}}}, "measured": ["Measured: Debye temperature 330 K (calorimetric, low-temperature heat capacity)."], "ground_state": {"method": "r²SCAN", "program": "dft", "energy_above_hull_meV_per_atom": 164, "magnetic_order": "none"}, "notes_on_the_results": {"notes": ["The zone's boundary is listed only where a wave doubles the cell. The softest mode there has 98% of its kinetic energy on Ge, and moves the atoms mostly perpendicular to c. Ge moves furthest.", "The spectrum has no gap wider than 6 cm⁻¹.", "The remaining notes are on the crystal's structure and ground state.", "Learned potentials relaxed some other structures of this formula and put them higher, and DFT didn't calculate them, so one may still be lower."]}, "run_times": {"this_property": ["r²SCAN single point, 38 runs: from 9 s (16 atoms, 8×8×8 k-mesh) to 10 min (32 atoms, 256 k-points) on 16 vCPUs, summing to 1.8 h.", "phonopy, phonon spectrum and thermal properties from given force constants (16 atoms): 5 s on 4 vCPUs (AMD EPYC).", "phonopy, phonon density of states from given force constants (16 atoms): 5 s on 4 vCPUs (AMD EPYC).", "phonopy, phonon dispersion from given force constants (16 atoms): 1 s on 4 vCPUs (AMD EPYC).", "Together these used 29 vCPU-hours."]}}